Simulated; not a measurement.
{"formula": "KTlRuO4", "space_group": "P-1", "property": "band gap", "method": {"name": "HSE06, without phonons or spin–orbit coupling", "program": "dft", "known_error": "In our one test on a magnet of a 4d or 5d metal HSE06's gap was about 2 eV wider than the measured one, and in 44 magnetic insulators of 3d metals it missed by 0.7 eV on average."}, "notes": ["Spin–orbit coupling, which is left out, may narrow this gap.", "In our tests on 202 insulators with thallium, it took 0.15 eV off the gap in the median, and up to 1.0.", "HSE06's band edges were sought on its k-mesh, at points where the ground state's bands lie at or near their edges, and where its own levels pointed to a narrower gap. So a place that symmetry doesn't fix is usually taken from those bands, and is only rough.", "An atomic sphere holds only a third to three quarters of a 4d or 5d ion's spin.", "Coordinates of k are in the reciprocal axes of the conventional cell.", "The remaining notes are on the crystal's structure and ground state.", "The magnetic orders were compared without spin–orbit coupling, which is strong on Ru, and can change which is lowest.", "r²SCAN+rVV10 can choose the wrong magnetic order, or give one to a crystal that really has none."], "caution": "The crystal's structure or ground state is in some doubt; see the notes after the results.", "values": {"band_gap_eV": 2.2, "gap_type": "indirect", "valence_top_at": "Γ", "conduction_bottom_at": "near k = (−0.19, 0.25, 0.49)", "least_direct_gap_eV": 2.3, "least_direct_gap_at": "Γ", "band_gap_with_spin_orbit_eV": null, "sizes_of_the_largest_moments_within_atomic_spheres_μB": {"Ru": 0.82, "O": 0.29}}, "structure": {"cell": {"a": 5.878, "b": 6.726, "c": 7.025, "alpha": 100.94, "beta": 114.12, "gamma": 105.05}, "sites": [["K", "2i", 0.0838, 0.2623, 0.3662], ["Tl", "2i", 0.3944, 0.2554, 0.019], ["Ru", "2i", 0.2588, 0.7848, 0.3139], ["O", "2i", 0.0681, 0.392, 0.7356], ["O", "2i", 0.1328, 0.8738, 0.0854], ["O", "2i", 0.3447, 0.9701, 0.5804], ["O", "2i", 0.4047, 0.5874, 0.2971]], "relaxed_in": "r²SCAN+rVV10", "starting_structure": "a calculated one from the Alexandria database"}, "ground_state": {"method": "r²SCAN+rVV10", "program": "dft", "energy_above_hull_meV_per_atom": 52, "band_gap_eV": 1.05, "band_gap_with_spin_orbit_eV": 1.02, "magnetic_order": "antiferromagnetic"}, "notes_on_the_results": {"notes": ["HSE06 with spin–orbit coupling isn't set up here for magnets. The change that the coupling makes in r²SCAN+rVV10 would leave a gap of 2.17 eV, but what it does to this partly filled shell there needn't hold in HSE06.", "The remaining notes are on the crystal's structure and ground state.", "The crystal's relaxation began in space group P2_1/m with 14 atoms in the primitive cell, and didn't keep that symmetry.", "The pattern of the opposed spins is in doubt, since the order that was lowest in rougher runs seems to lack a change of structure by which the ground state gained."]}, "run_times": {"this_property": ["HSE06 single point with band energies (14 atoms, 36 k-points, bands at 10 k-points, spin-polarised): 82 s on 16 vCPUs (Intel Xeon)."]}}